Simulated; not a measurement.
{"formula": "PbPu(BO3)2", "space_group": "R-3", "property": "effective masses", "method": {"name": "r²SCAN without spin–orbit coupling or phonons, as the bare bands' conductivity masses, averaged over each edge's carriers at 300 K", "program": "The DFT code and BoltzTraP2 26.3.1"}, "notes": ["A carrier's mass is the harmonic mean over directions.", "The distance to the next band is the least at one k-point, among the states within 0.1 eV of the edge.", "A density-of-states mass is that of one band with both spins which would hold as many carriers.", "The moments are held in their order, which a real crystal may have lost at 300 K. Another order, even of nearly the same energy, can halve or double a heavy mass.", "In reality an actinide's 5f bands are much changed by spin–orbit coupling and by correlation, which are left out, so the figures for any edge that is made of them are only a rough guide.", "Coordinates of k are in the reciprocal axes of the conventional cell.", "The remaining notes are on the crystal's structure and ground state.", "A partly filled 5f shell has several states in r²SCAN, and a calculation can end in one that is up to 0.1 eV per atom above the lowest, with another gap and another ranking of the magnetic orders.", "r²SCAN puts the filled 5f levels of plutonium too high and the empty ones too low, so the real gap may be much wider than r²SCAN's, as it was by 1.5 to 2 eV in our tests of three dioxides.", "r²SCAN can choose the wrong magnetic order, or give one to a crystal that really has none."], "caution": "Some of these results are doubtful; see the notes after them.", "structure": {"cell": {"a": 5.121, "c": 17.763}, "sites": [["Pb", "3a", 0, 0, 0], ["Pu", "3b", 0, 0, 0.5], ["B", "6c", 0, 0, 0.2438], ["O", "18f", 0.0362, 0.2852, 0.2439]], "relaxed_in": "r²SCAN", "starting_structure": "a calculated one from the Alexandria database"}, "values": {"electron_mass_mₑ": 31, "electron_masses_by_direction_mₑ": {"in the ab plane": 37, "along c": 24}, "electron_density_of_states_mass_mₑ": 12, "effective_density_of_conduction_states_at_300_K_per_cm3": 1.1e+21, "conduction_bottom_at": "Γ", "distance_to_the_next_conduction_band_of_its_spin_eV": 0.47, "distance_to_the_conduction_bottom_of_the_other_spin_eV": 1.02, "hole_mass_mₑ": 7.0, "hole_masses_by_direction_mₑ": {"in the ab plane": 6.0, "along c": 10}, "hole_density_of_states_mass_mₑ": 8.0, "effective_density_of_valence_states_at_300_K_per_cm3": 5.6e+20, "valence_top_at": "zone-boundary point k = (0.5, 0, 0.5)", "distance_to_the_next_valence_band_of_its_spin_eV": 0.22, "distance_to_the_valence_top_of_the_other_spin_eV": 0.65}, "ground_state": {"method": "r²SCAN", "program": "dft", "energy_above_hull_meV_per_atom": 64, "magnetic_order": "ferromagnetic", "kind_of_order_is_decided_in_this_method": false}, "notes_on_the_results": {"notes": ["HSE06 puts the valence top at zone-boundary point k = (0, 0, 1.5), so the holes' masses may differ from these.", "The gap of these bands, 1.21 eV, is well under HSE06's, 2.60, so their edges may be other states than the real ones, or have other shapes.", "The remaining notes are on the crystal's structure and ground state.", "The ground state's moments on plutonium are the spins alone, without the orbital moments that spin–orbit coupling brings. The real moments on plutonium, and their order, may be quite different, or they may vanish.", "The magnetic order is undecided, since the lowest states are too close to rank with confidence.", "The gap depends on the order: in r²SCAN and on the same k-points, another state, with opposed spins and no net moment, has a gap that is 0.09 eV wider."], "on_the_method": {"known_error": "We have no test on magnets or on bands as narrow as its electrons' and holes', whose masses depend strongly on the functional, and whose real carriers often hop as small polarons."}}, "run_times": {"this_property": ["r²SCAN single point with band energies, 4 runs (10 atoms, 8×8×8 k-mesh, spin-polarised): from 35 s (bands at 78 k-points) to 46 s (bands at 269 k-points) on 16 vCPUs (Intel Xeon), summing to 2.8 min.", "BoltzTraP2, band interpolation and Boltzmann transport (10 atoms, 4 bands, 307 irreducible k-points): 4 s on 4 vCPUs (AMD EPYC).", "Together these used 45 vCPU-minutes."]}}